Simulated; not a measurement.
{"formula": "Ca2AuSn3", "space_group": "Fmmm", "property": "Mössbauer parameters", "of": {"nucleus": "197Au"}, "method": {"name": "r²SCAN", "program": "dft", "known_error": "Those of linear gold(I) were 11 to 38% too small, and those of square-planar gold(III) up to 1.9 mm/s off, most of all where the measured one is near zero."}, "notes": ["Spin–orbit coupling is left out, which can move the gradients at and beside Au and Sn. In our tests it moved some heavy elements' by next to nothing, and Bi's in Bi₂Se₃ by over half.", "The line was fitted to shifts from −1.47 to +2.45 mm/s, so one outside that range may be further off."], "structure": {"cell": {"a": 8.889, "b": 9.345, "c": 16.175}, "sites": [["Ca", "8f", 0.25, 0.25, 0.25], ["Ca", "8g", 0.2503, 0, 0], ["Au", "8i", 0, 0, 0.3339], ["Sn", "8i", 0, 0, 0.1714], ["Sn", "16m", 0, 0.244, 0.4148]], "relaxed_in": "r²SCAN", "starting_structure": "a guess, made by putting other elements into a known structure and scaling its cell"}, "values": {"sites": {"Au": {"isomer_shift_mm_per_s": null, "quadrupole_splitting_mm_per_s": 2.25, "Vzz_1e21_V_per_m2": 21.2, "asymmetry": 0.06, "Vzz_axis": "along a"}}}, "ground_state": {"method": "r²SCAN", "program": "dft", "energy_above_hull_meV_per_atom": 115, "magnetic_order": "none"}, "notes_on_the_results": {"notes": ["The parameters are for atoms at rest. Velocities are for the γ ray of 77.3 keV. The splitting has the sign of eQVzz, for the ground level's tabulated quadrupole moment Q of +547 mb (Stone, IAEA, INDC(NDS)-0833, 2021).", "At Au the isomer shift comes out as +2.86 mm/s.", "By Löwdin's projections in the DFT code, Au's d orbitals hold 9.67 electrons, and dxy + dx²−y² − (dxz + dyz)/2 − dz² is −0.09, with z along the axis of Vzz. These counts move charge from anions to cations, so they compare only between sites with like neighbours, and to about 0.03 electron. A positive imbalance makes Vzz more positive, but uneven p orbitals, which aren't counted, often outweigh it.", "The isomer shift is against a source in Pt, from the density at the nucleus by a straight line that is fitted to the measured shifts of 12 sites. It misses those by nearly a fifth of their range, so the shift isn't given as a value."]}, "run_times": {"this_property": ["r²SCAN single point with electric field gradients (12 atoms, 576 k-points): 95 s on 4 vCPUs (Intel Xeon).", "r²SCAN single point with electric field gradients on a coarser k-mesh as a check (12 atoms, 256 k-points): 36 s on 4 vCPUs (Intel Xeon).", "r²SCAN single point (12 atoms, 252 k-points): 42 s on 4 vCPUs (AMD EPYC).", "Together these used 12 vCPU-minutes."]}}